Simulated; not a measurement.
{"formula": "C11H15ClN4O", "space_group": "P-1", "property": "relaxed structure and formation energy", "method": {"name": "r²SCAN+rVV10", "program": "dft", "known_error": "On molecular and organic crystals with hydrogen in our tests, none with a Hubbard U, it put 14 formation energies 0.1 eV per atom below their measured enthalpies, and made volumes 5% too small, on average. Its competing phases and elements may have used any of our builds. Put on one zero, their energies agreed within 0.13 meV per atom in nine of ten, but about one magnetic run in fifty ended in another state."}, "notes": ["The hull is built from a list of measured and predicted phases of these elements, in the same method. Most of those were relaxed by a learned potential and then loosely by DFT, which in a few left the potential's cell as it was.", "The formation energy leaves out zero-point energy, which matters with so much hydrogen, and in our tests those of compounds rich in N–H bonds lay 0.06 to 0.19 eV per atom below their measured enthalpies.", "The cohesive energy is relative to free atoms, and not to free molecules.", "An organic compound can lie far above the hull and still keep, since its bonds change only over high barriers.", "The groups are judged by their atoms' distances, and leave out bonds to metals.", "A label such as C1 counts that element's sites, in the structure's order.", "The formation energy is relative to graphite, H₂ molecules, O₂ molecules, N₂ molecules and Cl₂ molecules.", "Our list of phases has no other structure of this formula, so none was compared.", "In a crystal of molecules, the gap in r²SCAN+rVV10 was typically 35 to 45% narrower than by G₀W₀ in our tests."], "caution": "Some of these results are doubtful; see the notes after them.", "structure": {"cell": {"a": 5.782, "b": 10.881, "c": 10.066, "alpha": 106.25, "beta": 101.37, "gamma": 97.21}, "sites": [["C", "2i", -0.0388, 0.4068, 0.1313], ["C", "2i", -0.0473, 0.2954, -0.0022], ["C", "2i", 0.1171, 0.2033, 0.0324], ["C", "2i", 0.1848, 0.7572, 0.5995], ["C", "2i", 0.275, 0.1803, 0.6034], ["C", "2i", 0.2176, 0.481, 0.2036], ["C", "2i", 0.3735, 0.7778, 0.5304], ["C", "2i", 0.3848, 0.689, 0.3955], ["C", "2i", 0.3825, 0.3884, 0.2369], ["C", "2i", 0.3737, 0.2789, 0.1015], ["C", "2i", 0.4356, 0.1157, 0.4139], ["H", "2i", 0.0277, 0.9298, 0.3813], ["H", "2i", 0.1079, 0.6329, 0.7926], ["H", "2i", 0.1541, 0.5261, 0.8937], ["H", "2i", 0.0969, 0.217, 0.7589], ["H", "2i", 0.0523, 0.158, 0.1063], ["H", "2i", 0.0104, 0.3371, 0.9194], ["H", "2i", 0.2326, 0.7563, 0.0513], ["H", "2i", 0.0937, 0.5664, 0.3905], ["H", "2i", 0.1937, 0.8348, 0.6994], ["H", "2i", 0.1115, 0.1234, 0.9366], ["H", "2i", 0.3201, 0.3476, 0.3143], ["H", "2i", 0.2875, 0.5296, 0.134], ["H", "2i", 0.4349, 0.5558, 0.7128], ["H", "2i", 0.5068, 0.7866, 0.8748], ["H", "2i", 0.5602, 0.6796, 0.9749], ["O", "2i", 0.0182, 0.6618, 0.5556], ["N", "2i", 0.1008, 0.1533, 0.6657], ["N", "2i", 0.2151, 0.5821, 0.333], ["N", "2i", 0.2626, 0.0913, 0.4743], ["N", "2i", 0.4409, 0.2882, 0.6692], ["Cl", "2i", 0.4108, 1.0014, 0.248]], "relaxed_in": "r²SCAN+rVV10", "before_relaxation": {"source": "a measured one from the Crystallography Open Database", "space_group": "P-1", "cell": {"a": 5.907, "b": 10.398, "c": 10.801, "alpha": 110.86, "beta": 94.19, "gamma": 96}, "sites": [["C", "2i", 0.0247, 0.4032, 0.1414], ["C", "2i", 0.0392, 0.2959, 0.0031], ["C", "2i", 0.1811, 0.185, 0.0116], ["C", "2i", 0.1866, 0.7613, 0.6048], ["C", "2i", 0.2569, 0.1867, 0.5958], ["C", "2i", 0.265, 0.4694, 0.2105], ["C", "2i", 0.3806, 0.7779, 0.535], ["C", "2i", 0.4079, 0.6821, 0.4045], ["C", "2i", 0.4087, 0.3595, 0.2201], ["C", "2i", 0.421, 0.2515, 0.0818], ["C", "2i", 0.4406, 0.1123, 0.4128], ["H", "2i", 0.0214, 0.9093, 0.3812], ["H", "2i", 0.0553, 0.6424, 0.8046], ["H", "2i", 0.0641, 0.5242, 0.8672], ["H", "2i", 0.0649, 0.2234, 0.7352], ["H", "2i", 0.1053, 0.1326, 0.0614], ["H", "2i", 0.1091, 0.3432, 0.9473], ["H", "2i", 0.1173, 0.7484, 0.0402], ["H", "2i", 0.144, 0.5598, 0.3897], ["H", "2i", 0.1801, 0.8316, 0.6892], ["H", "2i", 0.1921, 0.1188, 0.9206], ["H", "2i", 0.3405, 0.3129, 0.2769], ["H", "2i", 0.3402, 0.5183, 0.1565], ["H", "2i", 0.4346, 0.5956, 0.7376], ["H", "2i", 0.4907, 0.8213, 0.9094], ["H", "2i", 0.4982, 0.7034, 0.9724], ["O", "2i", 0.0293, 0.6637, 0.5641], ["N", "2i", 0.0769, 0.1642, 0.6574], ["N", "2i", 0.2491, 0.5718, 0.3422], ["N", "2i", 0.2626, 0.0896, 0.4718], ["N", "2i", 0.4114, 0.2991, 0.6593], ["Cl", "2i", 0.4384, 0.9888, 0.2529]]}}, "values": {"formation_energy_eV_per_atom": -0.189, "energy_above_hull_meV_per_atom": 182, "cohesive_energy_eV_per_atom": 4.66, "band_gap_eV": 3.21, "gap_is_direct": true, "least_direct_gap_eV": 3.21, "density_g_per_cm3": 1.45, "volume_Å3_per_atom": 9.14, "magnetic_order": "none", "covalent_groups_of_non_metals_per_formula_unit": {"C11H15ClN4O": 1}, "dimensions_of_bonding": 0, "is_polar": false, "nearest_neighbours_Å": {"H–N": 1.0, "C–H": 1.09, "C–O": 1.23, "C–N": 1.31, "C–C": 1.4, "C–Cl": 1.75}, "neighbours": {"C1, C2, C3, C9 and C10": "2 H at 1.09 to 1.10 Å (106 to 108° apart) and 2 C at 1.52 to 1.53 Å (C–C–C 110 to 111°)", "C4": "1 H at 1.10 Å, 1 O at 1.23 Å and 1 C at 1.43 Å (O–C–C 125°)", "C5": "3 N (2 at 1.33 and 1 at 1.37 Å)", "C6": "1 H at 1.10 Å, 1 N at 1.45 Å and 2 C at 1.52 and 1.53 Å", "C7": "3 C (1 at 1.40, 1 at 1.43 and 1 at 1.45 Å)", "C8": "2 N at 1.33 and 1.34 Å and 1 C at 1.45 Å", "C11": "1 N at 1.31 Å, 1 C at 1.40 Å (N–C–C 126°) and 1 Cl at 1.75 Å", "H1": "1 N at 1.02 Å, facing 1 N at 1.95 Å (N–H···N 178°)", "H2, H3, H5, H6, H7, H9, H10, H11, H12, H13, H14 and H15": "1 C at 1.09 to 1.10 Å", "H4": "1 N at 1.00 Å", "H8": "1 N at 1.02 Å, facing 1 O at 1.86 Å (N–H···O 136°)", "O": "1 C at 1.23 Å", "N1": "2 H at 1.00 and 1.02 Å (121° apart) and 1 C at 1.33 Å", "N2": "1 H at 1.02 Å and 2 C at 1.33 and 1.45 Å (C–N–C 124°)", "N3 and N4": "2 C at 1.31 to 1.37 Å (115 to 117° apart)", "Cl": "1 C at 1.75 Å"}, "lowest_mixture_of_other_formulas": [{"formula": "C", "share_of_atoms": 0.344}, {"formula": "NH3", "space_group": "P2_13", "share_of_atoms": 0.25, "formation_energy_eV_per_atom": -0.365, "structure_is_from": "the Materials Project"}, {"formula": "NH3·H2O", "space_group": "Pbca", "share_of_atoms": 0.219, "formation_energy_eV_per_atom": -0.675}, {"formula": "NH4Cl", "space_group": "P-43m", "share_of_atoms": 0.188, "formation_energy_eV_per_atom": -0.706, "structure_is_from": "the Materials Project"}], "energy_above_that_mixture_meV_per_atom": 182}, "measured": ["Measured at 120 K: a = 5.907 Å, b = 10.398 Å, c = 10.801 Å, α = 110.86°, β = 94.19° and γ = 96.00° (Cobo et al., Acta Crystallographica B, 2008; COD 2104188). The relaxed volume is 4.4% smaller. In the measured cell, the relaxed fractional coordinates put the farthest atom 0.67 Å from its measured place."], "notes_on_the_results": {"notes": ["DFT reaches this structure both by itself and after a learned potential has taken the relaxation's first steps. No distortion of lower symmetry was looked for, except any that an order of spins or orbitals brings, so the crystal may be unstable against one.", "The crystal's relaxation moved far from the starting structure.", "Its cell's c ends 7% shorter than in the measured structure from which it began. The calculation leaves out thermal and zero-point expansion.", "The strongest bonds, judged by their lengths, form separate C₁₁H₁₅ON₄Cl groups, and the shortest contact between those is H–N at 1.95 Å. Between atoms other than H it is N–N at 2.97 Å.", "No moments survive from a start with parallel spins.", "The band gap is direct, at the zone-boundary point k = (0.5, 0, −0.5). The conduction bands are as low at a point near k = (0.46, 0.28, −0.33), to within 0.01 eV. Here k is in the reciprocal axes of the conventional cell."]}, "run_times": {"relaxation_and_ground_state": ["The learned potential PET-MAD, first guess at the structure, which DFT may not use (64 atoms): 30 s on 4 vCPUs (Intel Xeon).", "r²SCAN+rVV10 single point, 2 runs (64 atoms, 16 k-points, spin-polarised): 12 to 14 s each on 16 vCPUs (AMD EPYC).", "r²SCAN+rVV10 relaxation, 5 runs (64 atoms): from 8 s (12 k-points, 2 steps) to 31 s (16 k-points, 17 steps) on 16 vCPUs (AMD EPYC), summing to 94 s.", "r²SCAN+rVV10 single point with band energies, 3 runs (64 atoms, 16 k-points): from 12 s (bands at 30 k-points) to 24 s (bands at 92 k-points) on 16 vCPUs (AMD EPYC), summing to 53 s.", "Together these used 48 vCPU-minutes."]}}